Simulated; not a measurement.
{"formula": "KMgCrTe3", "space_group": "P2_1/m", "property": "relaxed structure and formation energy", "method": {"name": "r²SCAN+rVV10", "program": "dft"}, "notes": ["A learned potential took the relaxation's first steps, and DFT finished it. No distortion of lower symmetry was looked for, except any that an order of spins or orbitals brings, so the crystal may be unstable against one.", "The values with spin–orbit coupling rest on a further run, with no atom moved and the spins started along c. All the others leave it out.", "The hull is built from a list of measured and predicted phases of these elements, in the same method. Most of those were relaxed by a learned potential and then loosely by DFT, which in a few left the potential's cell as it was.", "In our tests the cohesive energies of 22 transition metals missed by 0.4 eV per atom on average, and a compound carries its elements' errors in proportion.", "A label such as Te1 counts that element's sites, in the structure's order.", "Our list of phases has no other structure of this formula, so none was compared.", "Without a U, the gap in r²SCAN+rVV10 of a compound with moments on an open d shell can be several times too narrow.", "With spin–orbit coupling a gap in r²SCAN+rVV10 is usually too narrow, so it needn't be nearer the real one than the gap without.", "r²SCAN+rVV10 can choose the wrong magnetic order, or give one to a crystal that really has none."], "caution": "Some of these results are doubtful; see the notes after them.", "values": {"formation_energy_eV_per_atom": -0.838, "energy_above_hull_meV_per_atom": 46, "cohesive_energy_eV_per_atom": 3.17, "band_gap_eV": 0.42, "gap_is_direct": false, "least_direct_gap_eV": 0.49, "density_g_per_cm3": 4.51, "volume_Å3_per_atom": 30.54, "magnetic_order": "ferromagnetic", "kind_of_order_is_decided_in_this_method": false, "net_moment_μB_per_formula_unit": 3.0, "formation_energy_with_spin_orbit_eV_per_atom": -0.83, "band_gap_with_spin_orbit_eV": 0.29, "dimensions_of_bonding": 3, "is_polar": false, "nearest_neighbours_Å": {"Mg–Te": 2.69, "Cr–Te": 2.71, "K–Te": 3.49}, "neighbours": {"K": "7 Te at 3.49 to 3.72 Å [1 more Te at 4.35 Å]", "Mg": "4 Te (1 at 2.69, 2 at 2.76 and 1 at 2.86 Å), 2 Mg at 3.23 Å and 2 Cr at 3.43 Å [MgTe₄ tetrahedron, angles 100 to 112°]", "Cr": "6 Te at 2.71 to 3.09 Å and 2 Mg at 3.43 Å [CrTe₆ octahedron, uneven bonds, angles 82 to 99°]", "Te1": "1 Mg at 2.69 Å, 2 Cr at 2.85 Å and 3 K (2 at 3.60 and 1 at 3.69 Å)", "Te2": "3 Cr (1 at 2.71 and 2 at 2.78 Å) and 2 K at 3.49 Å", "Te3": "3 Mg (2 at 2.76 and 1 at 2.86 Å), 1 Cr at 3.09 Å and 2 K at 3.72 Å"}, "lowest_mixture_of_other_formulas": [{"formula": "KCr3Te5", "space_group": "C2/m", "share_of_atoms": 0.5, "formation_energy_eV_per_atom": -0.617, "structure_is_by_analogy": true}, {"formula": "K2Mg3Te4", "space_group": "Pnma", "share_of_atoms": 0.5, "formation_energy_eV_per_atom": -1.15, "structure_is_by_analogy": true}], "energy_above_that_mixture_meV_per_atom": 46}, "structure": {"cell": {"a": 8.793, "b": 4.23, "c": 10.476, "beta": 109.87}, "sites": [["K", "2e", 0.2314, 0.25, 0.2553], ["Mg", "2e", 0.0872, 0.25, 0.6186], ["Cr", "2e", 0.6739, 0.25, 0.1375], ["Te", "2e", 0.1179, 0.25, 0.8825], ["Te", "2e", 0.5312, 0.25, 0.8643], ["Te", "2e", 0.754, 0.25, 0.4488]], "relaxed_in": "r²SCAN+rVV10", "before_relaxation": {"source": "a calculated one from the Alexandria database", "space_group": "P2_1/m", "cell": {"a": 9.005, "b": 4.257, "c": 10.689, "beta": 111.24}, "sites": [["K", "2e", 0.2293, 0.25, 0.2507], ["Mg", "2e", 0.0871, 0.25, 0.6184], ["Cr", "2e", 0.6733, 0.25, 0.1389], ["Te", "2e", 0.1246, 0.25, 0.8815], ["Te", "2e", 0.5278, 0.25, 0.8674], ["Te", "2e", 0.7552, 0.25, 0.4458]]}}, "notes_on_the_results": {"notes": ["Through its 4 Te, Mg shares edges with 2 Mg and 2 Cr, and corners with 2 Mg (Mg–Te–Mg 100°) and 1 Cr. Through its 6 Te, Cr shares edges with 2 Mg and 4 Cr, and a corner with 1 Mg. That count leaves out K.", "The formation energy is relative to bcc K, hcp Mg, antiferromagnetic bcc Cr and trigonal Te.", "The magnetic order is undecided, since the lowest states are too close to rank with confidence.", "The gap depends on the order: in r²SCAN+rVV10 and on the same k-points, another state, with opposed spins and no net moment, has a gap that is 0.09 eV wider.", "The band gap is indirect, from Γ to the zone-boundary point k = (0, 0, 0.5). Both edges of the gap belong to the majority spin. The least direct gap within one spin lies at the zone-boundary point k = (0, 0, 0.5). Here k is in the reciprocal axes of the conventional cell.", "Spin–orbit coupling changes the gap by at most a third, and on average narrows the direct gaps by under a third of the least one, so the bands are taken not to be inverted by it."], "on_the_method": {"known_error": "On compounds with a large volume per atom in our tests, it missed measured formation enthalpies by 0.06 eV per atom and volumes by 1.7% on average. Its competing phases and elements may have used any of our builds. Put on one zero, their energies agreed within 0.13 meV per atom in nine of ten, but about one magnetic run in fifty ended in another state."}}, "run_times": {"relaxation_and_ground_state": ["The learned potential PET-OMat, first guess at the structure, which DFT may not use (12 atoms): 9 s on 4 vCPUs (AMD EPYC).", "r²SCAN+rVV10 single point (12 atoms, 30 k-points, spin-polarised): 24 s on 4 vCPUs (AMD EPYC).", "r²SCAN+rVV10 single point, 17 runs (spin-polarised): from 7 s (12 atoms, 84 k-points, light settings) to 34 s (48 atoms, 21 k-points, light settings) on 16 vCPUs (Intel Xeon), summing to 5.0 min.", "r²SCAN+rVV10 relaxation (12 atoms, 60 k-points, spin-polarised, 6 steps): 31 s on 16 vCPUs (Intel Xeon).", "r²SCAN+rVV10 single point with band energies, 3 runs (12 atoms, spin-polarised): from 11 s (36 k-points, bands at 15 k-points) to 68 s (120 k-points, bands at 120 k-points) on 16 vCPUs (Intel Xeon), summing to 98 s.", "r²SCAN+rVV10+SOC single point with band energies, 2 runs (12 atoms, 36 k-points): 28 s (with a search for the band edges over many further k-points) and 41 s (bands at 15 k-points) on 16 vCPUs (Intel Xeon).", "Together these used 2.3 vCPU-hours."]}}